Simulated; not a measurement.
{"formula": "KBaB5O9", "space_group": "P2_1/c", "property": "the gap in a hybrid whose exact exchange follows the crystal's screening at every distance", "method": {"name": "a range-separated dielectric-dependent hybrid, starting from the crystal as relaxed in r²SCAN", "program": "dft", "run_in": "DD-RSH-CAM with spin–orbit coupling", "in_general": "DD-RSH-CAM (Chen et al., 2018, Phys. Rev. Materials 2, 073803) has full exact exchange at short range, and at long range a share 1/ε∞, by r²SCAN. Elements beyond Ni bring spin–orbit coupling, except beside some lanthanides. Zero-point motion is omitted. On 37 semiconductors without O or Cu, at measured cells, its mean error was 0.16 eV, and plain HSE06's 0.22. Many oxides' gaps are 0.5 to 1 eV too wide. The DFT code gives the permittivity, the screening and the levels. Our own scripts fit the range, and find the band edges, taking levels between the k-mesh's points from a like hybrid of shorter range."}, "notes": ["The DFT code calculated the crystal as relaxed in r²SCAN, with no atom moved, and made its orbitals self-consistent in the dielectric-dependent hybrid DD-RSH-CAM. Here its share of exact exchange falls from 100% at short range to 39.7% at long range, and the rest is PBE's. The share is half way down when two electrons are 0.34 Å apart."], "values": {"band_gap_by_DD-RSH-CAM_in_eV": 9.47, "excess_of_the_least_direct_gap_over_the_band_gap_by_DD-RSH-CAM_in_eV": 0.04, "electronic_permittivity_by_r²SCAN": 2.52, "inverse_range_of_the_screening_in_Å⁻¹": 1.39}, "structure": {"cell": {"a": 6.69, "b": 14.509, "c": 8.482, "beta": 104.49}, "sites": [["K", "4e", 0.0335, 0.0856, 0.3411], ["Ba", "4e", 0.4079, 0.7273, 0.4442], ["B", "4e", 0.0457, 0.1537, 0.8599], ["B", "4e", 0.0847, 0.2443, 0.6185], ["B", "4e", 0.2968, 0.5617, 0.729], ["B", "4e", 0.3313, 0.1155, 0.7288], ["B", "4e", 0.42, 0.548, 0.1739], ["O", "4e", 0.0078, 0.1848, 0.0156], ["O", "4e", 0.0147, 0.7305, 0.7604], ["O", "4e", 0.0912, 0.5744, 0.6964], ["O", "4e", 0.2456, 0.1891, 0.6038], ["O", "4e", 0.2595, 0.1299, 0.8733], ["O", "4e", 0.2828, 0.0256, 0.6529], ["O", "4e", 0.361, 0.6356, 0.1486], ["O", "4e", 0.3691, 0.0264, 0.2698], ["O", "4e", 0.4372, 0.6313, 0.7273]], "relaxed_in": "r²SCAN", "starting_structure": "a measured one from the Crystallography Open Database"}, "notes_on_the_results": {"notes": ["The share at long range is the inverse of the electronic permittivity, which by perturbation theory in r²SCAN is 2.52, the mean of the principal values 2.40, 2.56 and 2.59.", "The inverse range, μ = 1.39 Å⁻¹, is fitted to the screening, as calculated at 1800 wavevectors in the random-phase approximation on r²SCAN's bands.", "Band gap in DD-RSH-CAM, with spin–orbit coupling: 9.47 eV, indirect, from the zone-boundary point k = (0, 0.5, 0) to Γ. At their nearest, the two edges' k-points lie 0.22 Å⁻¹ apart. The least direct gap is 9.50 eV, at Γ. Without the coupling the band gap is the same. The change that the coupling makes was found on a coarser k-mesh. Here k is in the reciprocal axes of the conventional cell."]}, "run_times": {"this_calculation": ["r²SCAN DFPT permittivity and Born charges with their ground state (64 atoms, 12 k-points, further k-points of its own for the field's response): 2.2 min on 16 vCPUs (AMD EPYC).", "RPA@r²SCAN dielectric matrix at one q-point with its ground state (64 atoms, 2 k-points, 3,325 empty bands, 100 eV screening cutoff): 5.6 min on 16 vCPUs (AMD EPYC).", "DD-RSH-CAM single point, 2 runs (64 atoms): 2.3 min (8 k-points) and 3.2 min (6 k-points) on 32 vCPUs (AMD EPYC).", "DD-RSH-CAM's screened stand-in single point with band energies, 2 runs (64 atoms): 4.9 min (6 k-points, bands at 7 k-points) and 5.3 min (8 k-points, bands at 5 k-points) on 32 vCPUs (AMD EPYC).", "r²SCAN+SOC single point with band energies (64 atoms, 12 k-points, with a search for the band edges over many further k-points): 2.1 min on 16 vCPUs (Intel Xeon).", "DD-RSH-CAM+SOC single point (64 atoms, 6 k-points): 25 min on 32 vCPUs (AMD EPYC).", "DD-RSH-CAM's screened stand-in+SOC single point with band energies (64 atoms, 6 k-points, bands at 2 k-points): 40 min on 32 vCPUs (Intel Xeon).", "Together these used 46 vCPU-hours."]}}